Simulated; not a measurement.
{"step": "Mo(Cp)* + H* → Mo* + CpH*", "abbreviations": {"CpH": "cyclopentadiene, C5H6", "Cp": "cyclopentadienyl, C5H5"}, "face": "tetragonal MoSi₂(110)", "about": "Part of a network of reactions for the thermal atomic layer deposition of MoSi2 on itself. The slab was cut from the crystal at rev-vdW-DF2's lattice (a = 3.215, c = 7.867 Å), and is 6.8 Å thick, with its lowest 50% of atoms held and Mo and Si outermost. In rev-vdW-DF2 its surface energy is 8% above that of the lowest face that was tried, (112), at chemical potentials midway between those of the film's equilibria with its two neighbouring solids. In rev-vdW-DF2's tests of this slab with Cl, CO and an adatom, a finer k-mesh than the energies' moved an energy of adsorption by up to 0.005 eV (0.2%), a wider cell (where the site was the same) by 0.007 eV (0.3%), and more held layers by 0.04 eV (2.1%), where the percentages are of those energies' mean size. The film is taken to be this form of the crystal, though it may grow in another, or be amorphous.", "method": "Plane-wave PAW DFT in our DFT code. rev-vdW-DF2 made the structures and vibrations, from starts that learned potentials proposed, and r²SCAN+rVV10, optB88-vdW and RPBE are single points on those structures. optB88-vdW is close kin to rev-vdW-DF2, so their agreement shows little, and RPBE has no dispersion, so it binds large fragments too weakly. A star marks what is adsorbed. Each fragment is alone in its cell on a clean face, where a film that grows is crowded and rough. Energies are electronic, with no zero-point energy unless they say so. The slab is Mo28Si56, with its lowest 42 atoms held, in a cell of 1.25 nm² by 25 Å, with a dipole correction. Its k-mesh is 2×2 shifted for structures and 3×3 for energies, which are extrapolated from a Gaussian smearing of 0.2 eV. Each energy had a search for lower electronic states. rev-vdW-DF2's also tested for a magnet, and the other methods have spin only where it found one. Wavenumbers are with the slab held still, so by the reduced mass the stretch of a bond to one of its atoms is too low, by up to about half where that atom is much the lighter. Reactants and products are each at their lowest found, and apart, from runs that aren't among those timed here. Atoms count as bonded within 1.22 times the sum of their covalent radii plus 0.1 Å, and hollows of different stacking aren't told apart.", "search": "The learned potential PET-MAD began 64 scans, and refined the lowest, which it also tried at 24 other places. Another learned potential climbed from 32 copies of the lowest tops. DFT tried 2 of the lowest paths, and a lower one may exist. Moves between sites and conformers are taken to be faster than the step. One calculator jumped between all these structures, which is the likely cause of any warning on its trajectory's energy.", "known_errors": ["Against 15 barriers of small molecules on Ru, Rh, Ir and NiAl, derived from measurements (three are those of functionals that match molecular beams, one of them RPBE), the mean absolute error was 0.41 eV (46% of the mean size) in rev-vdW-DF2, 0.50 (55%) in r²SCAN+rVV10, 0.35 (39%) in optB88-vdW and 0.16 (18%) in RPBE. On average rev-vdW-DF2 put the 7 from the gas 0.56 eV (77%) too low, the 5 splittings on the surface 0.29 eV (31%) too low and the 3 recombinations 0.28 eV (22%) too high. In rev-vdW-DF2, 29 differences between them of over 0.2 eV (0.87 on average) were 58% off, and 86% had the right sign. So rev-vdW-DF2 missed our pass mark (0.2 eV and 25%, with differences under 50% off and 85% right in sign). RPBE met it. Trends between faces are barely tested. No measured case had a halogen, a precursor or a large ligand, or was on Mo or a silicide.", "In all 26 whole reactions that were checked against tabulated enthalpies (of metal halides, carbonyls and RuO₄), all four methods put the way from the gaseous precursor to the film too far uphill, by a mean 1.6 to 1.9 eV a molecule (47% to 57% of the mean size). Their spread doesn't show this error, and how it's shared among the steps is unknown.", "A random 162 steps were searched again on PET-MAD alone, about three times as hard and from another seed. In rev-vdW-DF2 its top was over 0.1 eV lower (about 14% of a typical barrier) in 24, and that much higher in 11. Only 10 of the lower ones were converged saddles that lead to the products, and those were at most 0.5 eV lower.", "As a test of the program alone, VASP made r²SCAN+rVV10 single points on the same structures for 1099 steps of smaller fragments without spin. Its barriers differed from our DFT code's by a mean 0.004 eV (0.6% of their mean size), and by at most 0.03."], "outcome": "The top is a saddle that was converged on DFT's forces, with a negative curvature along its mode. DFT relaxations from its two sides gave the structures before and after it. Those could stop at 0.05 eV/Å, so either may be a shelf and no true minimum. It's the highest point of a path of several stages, not all of which DFT followed.", "top_above_the_reactants_eV": {"rev-vdW-DF2": 2.17, "r²SCAN+rVV10": 2.44, "optB88-vdW": 2.12, "RPBE": 2.42, "range": "0.32 eV, 14% of their mean size (0.32 eV without RPBE)"}, "reaction_energy_eV": {"rev-vdW-DF2": 1.33, "r²SCAN+rVV10": 1.46, "optB88-vdW": 1.38, "RPBE": 1.76, "range": "0.43 eV, 29% of their mean size (0.13 eV without RPBE)", "signs": "agree"}, "rates": {"about": "By transition-state theory, at kT/h over the highest in free energy of the top and the two sides, with no tunnelling, diffusion or count of equivalent paths. Where two fragments meet, a constant is per site, and is to be multiplied by both coverages. The adsorbate's atoms vibrate harmonically on a rigid slab, with imaginary modes and those under 50 cm⁻¹ raised to that, which understates the entropy of what is loosely bound.", "°C": [200, 300, 400], "forward": {"rev-vdW-DF2_zero_point_change_to_the_top_eV": 0.09, "rev-vdW-DF2_prefactor_over_the_top_at_300_°C_per_s": "8.4e+11", "log10_rate_constant_per_s": {"rev-vdW-DF2": [-12.1, -8.0, -5.0], "r²SCAN+rVV10": [-15.0, -10.3, -7.1], "optB88-vdW": [-11.6, -7.5, -4.6], "RPBE": [-14.8, -10.1, -6.9], "range": [3.4, 2.8, 2.5], "range_without_RPBE": [3.4, 2.8, 2.5]}}, "backward": {"rev-vdW-DF2_zero_point_change_to_the_top_eV": -0.04, "rev-vdW-DF2_prefactor_over_the_top_at_300_°C_per_s": "5.8e+13", "log10_rate_constant_per_s": {"rev-vdW-DF2": [5.1, 6.7, 7.8], "r²SCAN+rVV10": [3.6, 5.5, 6.8], "optB88-vdW": [6.2, 7.6, 8.6], "RPBE": [7.1, 8.3, 9.2], "range": [3.5, 2.8, 2.4], "range_without_RPBE": [2.6, 2.1, 1.8]}}}, "in_rev-vdW-DF2": {"apart": {"Mo(Cp)*": "Mo to 1 Mo and 3 Si", "H*": "H to 1 Mo", "Mo*": "Mo to 2 Mo and 2 Si", "CpH*": "C to 1 Si (×2); C to 1 Mo (×2)"}, "along_the_path": {"before": {"eV_against_the_top_on_the_structures_mesh": -0.66, "parting_Mo1–C2_Å": 2.34, "forming_C10–H12_Å": 1.11, "bonded": "Mo to 2 Mo and 3 Si; C to 1 Mo (×2)"}, "top": {"eV_against_the_top_on_the_structures_mesh": 0.0, "parting_Mo1–C2_Å": 3.13, "forming_C10–H12_Å": 1.11, "bonded": "Mo to 1 Mo and 3 Si; C to 1 Mo (×2)"}, "after": {"eV_against_the_top_on_the_structures_mesh": -0.17, "parting_Mo1–C2_Å": 4.27, "forming_C10–H12_Å": 1.11, "bonded": "Mo to 2 Mo and 2 Si; C to 1 Mo (×2)"}}, "at_the_top": {"bonds_to_the_slab_Å": {"Mo1–Si(s)": [2.31, 2.49, 3.09], "Mo1–Mo(s)": [2.34], "C6–Mo(s)": [2.47], "C8–Mo(s)": [2.45]}, "own_bonds_Å": {"C2–C4": 1.36, "C4–C6": 1.46, "C6–C8": 1.43, "C2–C10": 1.51, "C8–C10": 1.53}, "bader_charge_e": -0.31, "bader_charges_e": {"Mo1": 0.02, "C2": -0.11, "C4": -0.03, "C6": -0.16, "C8": -0.17, "C10": 0.02}, "work_function_eV": {"clean": 4.45, "with_it": 3.93}, "d_band_centre_of_the_bonded_atoms_when_clean_eV": -0.11, "largest_move_of_a_slab_atom_Å": 0.39, "wavenumbers_cm-1": "25 73 84 95 151 160 221 236 241 370 521 663 721 751 787 840 866 902 917 948 1004 1040 1057 1100 1222 1237 1317 1337 1382 1512 2829 2894 3004 3070 3082 3099", "structure_Å": "Mo1 0.00 0.00 1.68; C2 1.11 2.47 3.25; H3 0.64 1.63 3.78; C4 2.43 2.58 2.94; H5 3.18 1.80 3.07; C6 2.72 3.91 2.41; H7 3.71 4.36 2.54; C8 1.50 4.65 2.36; H9 1.49 5.72 2.55; C10 0.42 3.79 3.00; H11 0.11 4.25 3.96; H12 -0.52 3.70 2.41; Si(s) -1.38 0.69 -0.03; Si(s) 0.60 2.51 0.00; Si(s) -0.21 -2.10 0.36; Mo(s) 1.47 0.04 -0.14; Mo(s) 2.28 4.46 0.05"}}, "doubts": ["Some of these results are doubtful; see the notes after them."], "notes_on_the_results": {"doubts": ["On a rigid slab the saddle has no imaginary mode, so its lowest one is left out of the rates."]}, "run_times": ["a search for a fragment's poses with the learned potential PET-MAD (95 atoms): 1,196 s on 16 vCPUs (Intel Xeon).", "a search for a step's saddles with the learned potential PET-MAD (96 atoms): 5,545 s on 16 vCPUs (Intel Xeon).", "rev-vdW-DF2 search for a saddle and its ends in our DFT code, with the learned potential PET-MAD choosing the steps (96 atoms): 3,857 s on 16 vCPUs (Intel Xeon).", "rev-vdW-DF2 relaxation of a slab in our DFT code (84 atoms): 23 s on 16 vCPUs (AMD EPYC).", "rev-vdW-DF2 single point on a slab in our DFT code, with a search for lower electronic states, 3 runs (84 to 96 atoms): 23 to 313 s each on 16 vCPUs (AMD EPYC).", "r²SCAN+rVV10 single point on a slab in our DFT code, with a search for lower electronic states, 2 runs (84 to 96 atoms): 89 to 122 s each on 16 vCPUs (AMD EPYC).", "optB88-vdW single point on a slab in our DFT code, with a search for lower electronic states, 2 runs (84 to 96 atoms): 34 to 92 s each on 16 vCPUs (AMD EPYC, Intel Xeon).", "RPBE single point on a slab in our DFT code, with a search for lower electronic states, 2 runs (84 to 96 atoms): 37 to 38 s each on 16 vCPUs (AMD EPYC).", "searches for saddles and their ends with a learned potential, and not DFT (96 atoms): 29 s on one shared H100.", "rev-vdW-DF2 force constants of an adsorbate by finite differences in our DFT code, 2 runs (96 atoms): 408 to 854 s each on 16 vCPUs (AMD EPYC, Intel Xeon)."]}